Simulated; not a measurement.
{"formula": "SrZrF6", "space_group": "Fm-3m", "property": "spin–orbit splittings at the band edges", "method": {"name": "r²SCAN with spin–orbit coupling", "program": "dft", "known_error": "In our tests on 11 semiconductors with no atom heavier than tellurium, r²SCAN's split-off energies were typically 5% under the measured ones (in Carrier and Wei, arXiv:cond-mat/0403409), while its gaps are usually too narrow, and its spin splittings have had only one test against measurement (Sakano et al., arXiv:1205.3005)."}, "notes": ["The bands, and so the gap, were made self-consistent with spin–orbit coupling, with no atom moved.", "The crystal has an inversion, which with time reversal keeps every level twofold, so no band's spins are split.", "The remaining notes are on the crystal's structure and ground state.", "The gap of a halide in r²SCAN is typically 25 to 35% too narrow, by our tests."], "caution": "The crystal's structure or ground state is in some doubt; see the notes after the results.", "structure": {"cell": {"a": 8.864}, "sites": [["Sr", "4a", 0, 0, 0], ["Zr", "4b", 0.5, 0.5, 0.5], ["F", "24e", 0.2726, 0, 0]], "relaxed_in": "r²SCAN", "starting_structure": "a calculated one from the Alexandria database"}, "values": {"r²SCAN_gap_without_the_coupling_eV": 7.8, "r²SCAN_gap_with_the_coupling_eV": 7.76, "valence_top_at": "Γ", "conduction_bottom_at": "Γ", "valence_spin_splitting_meV": 0, "valence_spin_splitting_coefficient_α_eV_Å": 0, "conduction_split_off_energy_eV": 0.1, "conduction_spin_splitting_meV": 0, "conduction_spin_splitting_coefficient_α_eV_Å": 0}, "ground_state": {"method": "r²SCAN", "program": "dft", "energy_above_hull_meV_per_atom": 58, "magnetic_order": "none"}, "notes_on_the_results": {"notes": ["Without the coupling, the valence edge at Γ has three levels within 1.0 meV. With it, the second pair of levels there lies under 1 meV lower than the first, and the third 31 meV lower. The closest fit to one threefold level has a split-off energy of 31 meV. That doesn't count as a value, since unrelated levels can fit so small an energy by chance.", "Without the coupling, the conduction edge at Γ has three levels within 1.0 meV. With it, the second pair of levels there lies under 1 meV higher than the first, and the third 102 meV higher. That fits one threefold level which the crystal field has split, with a split-off energy of 102 meV, though the levels' orbitals weren't examined.", "The remaining notes are on the crystal's structure and ground state.", "The crystal's relaxation began in space group C2/m with 8 atoms in the primitive cell, and ended within 0.03 Å of the higher symmetry of space group Fm-3m.", "The crystal lies 58 meV per atom above another structure of this formula, one from the Materials Project in space group Cmme."]}, "run_times": {"this_property": ["r²SCAN+SOC single point with band energies (8 atoms, 60 k-points, with a search for the band edges over many further k-points): 8 s on 16 vCPUs (AMD EPYC)."]}}